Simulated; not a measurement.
{"formula": "CaFe3N3", "space_group": "P2_1/m", "property": "refractive index and optical absorption", "method": {"name": "r²SCAN by independent particles, moved to HSE06's gap, without excitons, local fields, phonons or spin–orbit coupling", "program": "dft", "known_error": "We have no test on magnets, and in our tests on 54 other crystals with direct gaps over 1.2 eV, it missed the refractive index measured below the gap by 3% on average."}, "notes": ["HSE06 can open a false gap in a magnetic chalcogenide, pnictide or intermetallic compound of V, Cr, Fe, Co or Ni that is really a metal, or make a real gap far too wide: in one of our tests three times the measured one.", "The onsets share the error of HSE06's gap. In our tests on 44 magnetic insulators of 3d metals, HSE06 missed the measured gap, mostly an edge of absorption, by 0.7 eV on average, and was usually too wide.", "The remaining notes are on the crystal's structure and ground state.", "r²SCAN can choose the wrong magnetic order, or give one to a crystal that really has none."], "caution": "Some of these results are doubtful; see the notes after them.", "structure": {"cell": {"a": 7.7, "b": 3.057, "c": 7.762, "beta": 116.61}, "sites": [["Ca", "2e", 0.1634, 0.25, 0.244], ["Fe", "2e", 0.1276, 0.25, 0.6421], ["Fe", "2e", 0.575, 0.25, 0.2892], ["Fe", "2e", 0.7012, 0.25, 0.0325], ["N", "2e", 0.1307, 0.25, 0.8948], ["N", "2e", 0.5824, 0.25, 0.7557], ["N", "2e", 0.8326, 0.25, 0.4967]], "relaxed_in": "r²SCAN", "starting_structure": "a guess, made by putting other elements into another crystal's structure, and relaxing or resizing it with learned potentials"}, "values": {"refractive_index_at_long_wavelengths": 4.06, "electronic_permittivity": 16.5, "refractive_index_at_589_nm": 3.91, "refractive_index_at_589_nm_by_polarisation": {"at 57° from a": 3.35, "at 30° from c": 3.75, "at 20° from b": 4.69}, "birefringence_at_long_wavelengths": 1.292, "birefringence_at_589_nm": 1.335, "abbe_number": null, "onset_of_direct_absorption_at_1_per_μm_eV": 1.19, "onset_above_band_gap_eV": 0.15, "onset_of_direct_absorption_at_10_per_μm_eV": 1.25, "direct_absorption_at_589_nm_per_μm": 41, "efficiency_of_an_ideal_solar_cell_0.5_μm_thick_by_direct_absorption_percent": 27.7}, "ground_state": {"method": "r²SCAN", "program": "dft", "energy_above_hull_meV_per_atom": 0, "magnetic_order": "antiferromagnetic"}, "notes_on_the_results": {"notes": ["Every transition is moved up by 0.80 eV, which makes the least direct gap 1.19 eV, as in HSE06. The band gap in HSE06 is 1.04 eV, and without phonons nothing is absorbed between the two.", "The transition across r²SCAN's least direct gap is weak: its Kane energy 2|p|²/m is 0.12 eV, as a mean over polarisations. The first transition at that point whose mean Kane energy is 1 eV or more lies 2.68 eV higher. But absorption is strong just above that gap, so the transition across the least direct gap doesn't describe the edge.", "The polarisations' onsets lie close together: their spread, from where one reaches 1 per μm to where all do, is 0.05 eV.", "Up to 8 eV, the mean ε₂, smoothed by 0.1 eV, has a peak of 17 at 1.9 eV.", "Light of 589 nm lies above the direct gap, so the index there is the real part of a complex one, which we haven't tested and which can change fast with the wavelength. The mean index doesn't rise from 656 nm to 486, where it is 4.53 and 3.61, so it has no Abbe number.", "Sunlight (AM1.5G) offers 46.2 mA/cm² above the band gap of 1.04 eV, of which a film 500 nm thick on a mirror, with no reflection at its front, absorbs 40.4 by direct transitions. With only the radiative loss of a perfect absorber with that gap, a film's efficiency would be 27.7%. That is as uncertain as the absorption near the edge.", "The shift exceeds the gap that it corrects, so the strength of the absorption near the edge is uncertain. Where that absorption is strong, the index is uncertain too, even at long wavelengths. In a magnet one shift for all transitions is crude, and those within an ion's own shell, which colour many such crystals, are missing. Its magnetic order, with its orbitals, has less symmetry than the given structure, and so adds to any difference between polarisations. Domains, or warmth, would average that part out.", "The remaining notes are on the crystal's structure and ground state.", "In its magnetic order, a distortion strains the crystal by up to 0.5% and shifts atoms by up to 0.04 Å, which is averaged out in the structure that is given.", "Calculated moments can open a gap as narrow as this crystal's in one that is really a metal, as r²SCAN's do in TaSe₂, though a real gap may also be wider."]}, "run_times": {"this_property": ["HSE06 single point with band energies (28 atoms, 24 k-points, bands at 8 k-points, spin-polarised): 1.8 min on 16 vCPUs (AMD EPYC).", "r²SCAN single point with independent-particle optics (28 atoms, 144 k-points, 72-point k-mesh for the optics, 301 bands, k·p interpolation between the k-points, spin-polarised): 4.4 min on 16 vCPUs (AMD EPYC).", "r²SCAN single point with independent-particle optics (28 atoms, 144 k-points, 1 k-point for the optics, 112 empty bands, spin-polarised): 2.5 min on 16 vCPUs (AMD EPYC).", "Together these used 2.3 vCPU-hours."]}}